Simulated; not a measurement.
{"formula": "Ba2NiPd3Sn4", "space_group": "P-4m2", "property": "plasma frequency and Fermi velocity", "method": {"name": "r²SCAN", "program": "The DFT code and BoltzTraP2 26.3.1", "known_error": "In our tests on 28 metals, its plasma frequencies missed the measured ones by 13% in the median and were mostly too high, most of all in the magnets Fe and FeSn, at 1.7 and 2.6 times the measured."}, "notes": ["BoltzTraP2 interpolated the bands from 228 irreducible k-points. The sums over the Fermi surface are at 300 K, without spin–orbit coupling. The plasma frequency is Drude's, unscreened. All electrons are taken to have one mean free path λ, which isn't calculated. Correlations that make electrons heavier are left out."], "values": {"plasma_frequency_eV": 4.2, "rms_fermi_velocity_1e5_m_per_s": 5.39, "resistivity_times_mean_free_path_1e-16_ohm_m2": 16.0, "lowest_plasma_frequency_eV": 2.82, "highest_plasma_frequency_eV": 4.74, "resistivity_times_mean_free_path_along_best_axis_1e-16_ohm_m2": 12.3, "resistivity_times_mean_free_path_along_worst_axis_1e-16_ohm_m2": 39.1}, "structure": {"cell": {"a": 4.717, "c": 10.809}, "sites": [["Ba", "2g", 0, 0.5, 0.2445], ["Ni", "1a", 0, 0, 0], ["Pd", "1b", 0.5, 0.5, 0], ["Pd", "2g", 0, 0.5, 0.631], ["Sn", "1c", 0.5, 0.5, 0.5], ["Sn", "1d", 0, 0, 0.5], ["Sn", "2g", 0, 0.5, 0.89]], "relaxed_in": "r²SCAN", "starting_structure": "a calculated one from the Alexandria database"}, "ground_state": {"method": "r²SCAN", "program": "dft", "energy_above_hull_meV_per_atom": 32, "magnetic_order": "none"}, "notes_on_the_results": {"notes": ["The plasma frequency is 4.74 eV in the ab plane and 2.82 along c, with a root mean square of 4.20. On their own k-mesh, these sums have 0.56 states per eV and atom at the Fermi level.", "The resistivity times λ is 12.3 × 10⁻¹⁶ Ω m² in the ab plane and 39.1 along c, with a harmonic mean of 16.0."]}, "run_times": {"this_property": ["r²SCAN single point with band energies (10 atoms, 196 k-points, bands at 40 k-points): 44 s on 4 vCPUs (AMD EPYC).", "r²SCAN single point with band energies, 4 runs (10 atoms, 196 k-points): from 15 s (bands at 98 k-points) to 51 s (bands at 320 k-points) on 16 vCPUs (AMD EPYC), summing to 2.1 min.", "BoltzTraP2, band interpolation and Boltzmann transport, 3 runs (10 atoms, 8 bands): from 5 s (40 irreducible k-points) to 6 s (228 irreducible k-points) on 4 vCPUs (AMD EPYC), summing to 17 s.", "Together these used 38 vCPU-minutes."]}}